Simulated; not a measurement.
{"material": "amorphous SiO₂/largely crystalline HfO₂ with an oxide layer of 50% Ga and 50% Sn", "family": "dipole layers between amorphous silica and largely crystalline hafnia", "design": {"dopant": "Sn", "codopant": "Ga", "share": 50}, "added_cations_1e14_per_cm2": {"Ga": 3.63, "Sn": 3.63}, "method": "Learned potentials made this structure. NEP89 quenched the two films, and PET-MAD relaxed them, and then, with every mass set to 25 u, melted the middle of the stack at 5000 K, held it at 3200 K for 4.5 ps, cooled it to 1400 K in 9 ps and then to 100 K, and relaxed it. r²SCAN at 500 eV (PAW, Γ point, dipole correction) then relaxed it for up to 12 steps, towards 0.12 eV/Å. Atoms tagged 0 stayed where the potentials put them, and those tagged 2 moved as one body. The undoped stacks' and crystalline oxides' values were calculated beforehand in the DFT code, with the same PAW files. A threshold shift is the vacuum step of a blank, which is the same stack with a layer of HfO₂, less this stack's.", "check_against_measurements": "This method missed its check: for six elements, differences between mean shifts were 0.32 V off, where 0.25 was allowed and predicting no change gives 0.44. That supports a large change's direction, and not its size. The other quantities are unchecked. No measured shift was compared for Ga. No measured shift was compared for Sn.", "limits": "There is no silicon channel, gate metal or fixed charge, and the layer was put at the interface by hand. The potentials have no explicit long-range electrostatics. PET-MAD's energies favour large dipoles more than r²SCAN's do, so it probably exaggerates differences between layers. The slab's free faces can set its gap. The melt's height is fixed by an assumed volume for each oxide, which the added thickness mostly repeats.", "note": "This is one small glass. Its step scatters from glass to glass by 0.6 to 1.2 V, depending on the layer, so only the mean of many is a prediction. A state's shares are as the DFT code divides it among the atoms, and another division would give other shares.", "zero_of_the_shifts": "The blank only adds HfO₂ to HfO₂, which should shift nothing, yet its vacuum step lies 0.26 ± 0.05 V from that of the stack with no layer, for an unknown cause. So the zero of these shifts is unsure by about that much, and those from the blank were mostly more negative than the measured ones.", "threshold_shift_of_all_cells_V": {"mean": 0.035, "standard_error": 0.071, "cells": 122, "mean_from_the_stack_with_no_layer": 0.296}, "r2SCAN": {"vacuum_step_hafnia_less_silica_eV": -2.583, "slab_gap_eV": 3.63, "highest_filled_state_shares": {"O": 0.96, "Si": 0.01, "Hf": 0.0, "Sn": 0.02, "Ga": 0.01}, "lowest_empty_state_shares": {"O": 0.59, "Si": 0.03, "Hf": 0.07, "Sn": 0.25, "Ga": 0.06}, "threshold_shift_V": 0.903, "largest_force_left_eV_per_angstrom": 0.171, "dopants": {"Ga": {"effective_coordination_number": 3.61, "oxygen_bond_angstrom": 1.842, "share_of_its_oxygens_on_Si": 0.42, "share_of_its_oxygens_on_Hf": 0.33}, "Sn": {"effective_coordination_number": 4.48, "oxygen_bond_angstrom": 1.988, "share_of_its_oxygens_on_Si": 0.31, "share_of_its_oxygens_on_Hf": 0.44}}, "Si_O_Si_bridges": 41, "oxygens_on_one_Si": 14, "O_O_bonds": 0}, "structure_from_the_learned_potentials": {"cell_angstrom": [10.5, 10.5, 29.0], "elements": "O O Si O O Si O Si Si O O O Si O O O O O O O O O O Si O O O O O Si Si O Si Si O O O O Si O O O O Si Si O Si Si Si O O Si Si O Si O O O Si O O O Si O Si O O Si O O O Si O O Hf O O O Hf O Hf O O O O O O Hf O O Hf O O O O O Hf O Hf O Hf O Hf O Hf Hf O Hf Hf Hf O Hf O O Hf O O Hf O Hf O Hf O O O O O O O O Hf Hf O Hf O O O O Hf O Hf O O O Sn Sn O O Ga O O O O O O O Ga O O Sn O Sn O O Ga Ga", "tags": "1011100100000111101111000110011001011110001000101000001011010010000110101212212112111221121111211222112222122221212121221122122111121112222112121111111111111111111111", "positions_angstrom": [[3.568, 9.776, 14.134], [4.267, 9.809, 8.783], [2.146, 2.683, 10.538], [9.999, 0.794, 12.93], [0.771, 2.654, 11.438], [1.011, 0.326, 6.736], [6.202, 9.382, 6.863], [6.953, 0.206, 14.515], [4.406, 6.244, 7.204], [1.91, 1.123, 5.634], [3.037, 5.492, 7.595], [6.726, 3.792, 5.175], [10.164, 8.204, 6.623], [1.17, 6.606, 9.934], [6.933, 1.723, 15.051], [5.098, 9.611, 11.333], [8.596, 2.793, 11.642], [7.624, 4.59, 7.593], [2.366, 8.948, 10.35], [9.05, 8.162, 16.429], [3.522, 6.536, 10.996], [2.556, 1.136, 10.097], [8.337, 10.475, 7.853], [10.288, 6.881, 9.164], [7.386, 8.302, 8.902], [1.844, 3.729, 9.308], [5.971, 9.665, 15.231], [5.408, 3.419, 7.457], [9.9, 5.67, 8.158], [6.509, 10.402, 11.455], [8.863, 8.416, 14.853], [10.489, 1.35, 7.441], [3.357, 1.663, 6.161], [2.161, 7.414, 10.92], [8.288, 2.269, 6.521], [10.416, 5.852, 13.807], [1.595, 7.544, 12.444], [5.801, 4.737, 12.798], [7.815, 7.98, 10.411], [9.252, 4.658, 5.671], [2.946, 2.609, 7.442], [0.332, 9.541, 6.01], [2.762, 5.019, 13.756], [2.288, 4.052, 7.77], [7.985, 3.82, 6.203], [8.599, 2.178, 9.157], [7.608, 2.523, 10.373], [4.647, 9.438, 7.242], [2.768, 10.195, 9.35], [0.233, 6.815, 5.988], [1.908, 10.267, 7.96], [6.268, 4.406, 8.446], [8.918, 1.454, 7.76], [4.84, 5.424, 5.839], [4.352, 9.646, 15.556], [10.433, 8.205, 8.237], [3.394, 3.308, 11.357], [6.649, 3.779, 9.896], [7.622, 9.087, 7.516], [9.25, 7.234, 10.35], [4.16, 0.255, 6.389], [5.475, 5.844, 8.413], [9.994, 2.318, 12.382], [4.175, 7.852, 6.995], [10.364, 5.351, 6.626], [8.543, 8.26, 6.464], [1.026, 4.237, 6.769], [0.824, 7.196, 13.846], [7.805, 7.368, 14.217], [4.233, 2.712, 5.245], [6.62, 1.256, 10.582], [5.255, 3.833, 5.86], [8.099, 8.094, 19.542], [6.688, 0.878, 23.765], [6.993, 2.697, 19.725], [6.691, 4.377, 23.775], [1.437, 0.876, 23.765], [5.608, 1.01, 20.075], [2.732, 9.618, 23.396], [2.844, 0.901, 19.915], [6.982, 6.179, 19.686], [9.458, 2.626, 22.006], [3.012, 9.594, 18.269], [1.274, 1.134, 15.605], [6.08, 2.912, 17.855], [9.13, 7.878, 23.817], [6.736, 6.124, 21.813], [4.445, 4.444, 18.207], [2.944, 4.387, 19.739], [6.733, 9.628, 21.808], [1.78, 6.108, 19.641], [8.091, 0.599, 19.376], [0.606, 2.598, 18.092], [5.581, 9.591, 18.226], [6.737, 2.634, 21.811], [6.566, 0.358, 12.986], [7.702, 2.77, 16.476], [1.485, 6.122, 21.813], [2.735, 2.622, 23.399], [6.689, 7.879, 23.766], [6.813, 9.619, 19.754], [8.148, 4.432, 20.018], [7.984, 9.624, 23.392], [4.205, 9.62, 22.006], [0.071, 0.876, 22.292], [7.985, 2.624, 23.396], [2.871, 7.782, 19.87], [7.985, 6.124, 23.398], [2.734, 6.119, 23.401], [0.07, 7.874, 22.292], [3.878, 7.872, 23.823], [4.22, 0.697, 18.346], [3.883, 4.37, 23.825], [0.384, 4.356, 20.125], [5.319, 7.872, 22.295], [0.347, 7.838, 20.119], [4.207, 6.122, 22.012], [9.641, 7.746, 18.25], [1.437, 7.871, 23.768], [0.074, 4.375, 22.296], [4.785, 7.283, 13.39], [1.638, 9.572, 19.714], [9.13, 0.872, 23.816], [9.456, 9.626, 22.0], [5.597, 6.174, 18.253], [3.878, 0.866, 23.819], [1.487, 2.632, 21.812], [1.767, 7.193, 15.178], [5.625, 4.287, 20.082], [0.332, 0.952, 20.142], [4.277, 7.862, 18.312], [5.324, 4.374, 22.299], [0.129, 9.64, 18.253], [1.853, 2.645, 19.746], [0.401, 6.122, 18.141], [4.21, 2.624, 22.012], [1.483, 9.623, 21.809], [9.133, 4.373, 23.819], [5.319, 0.872, 22.293], [8.382, 6.067, 18.198], [9.595, 4.508, 18.5], [1.44, 4.374, 23.774], [3.06, 6.124, 17.856], [9.458, 6.125, 22.009], [6.55, 6.524, 13.017], [2.94, 5.697, 15.62], [3.202, 2.578, 17.918], [8.567, 2.716, 18.366], [10.398, 4.472, 14.934], [9.068, 4.228, 16.275], [4.428, 4.585, 16.219], [9.142, 1.288, 16.406], [10.022, 2.99, 13.919], [10.278, 8.425, 14.078], [7.779, 9.413, 11.177], [4.146, 8.212, 16.324], [10.19, 1.04, 14.744], [4.105, 0.52, 16.381], [6.838, 6.95, 11.148], [3.91, 5.002, 12.223], [8.421, 9.997, 14.667], [9.786, 0.97, 18.336], [1.448, 4.245, 15.99], [5.597, 7.854, 20.186], [1.842, 2.517, 16.558], [4.35, 8.922, 12.8]]}, "structure_after_r2SCAN": {"cell_angstrom": [10.5, 10.5, 29.0], "elements": "O O Si O O Si O Si Si O O O Si O O O O O O O O O O Si O O O O O Si Si O Si Si O O O O Si O O O O Si Si O Si Si Si O O Si Si O Si O O O Si O O O Si O Si O O Si O O O Si O O Hf O O O Hf O Hf O O O O O O Hf O O Hf O O O O O Hf O Hf O Hf O Hf O Hf Hf O Hf Hf Hf O Hf O O Hf O O Hf O Hf O Hf O O O O O O O O Hf Hf O Hf O O O O Hf O Hf O O O Sn Sn O O Ga O O O O O O O Ga O O Sn O Sn O O Ga Ga", "tags": "1011100100000111101111000110011001011110001000101000001011010010000110101212212112111221121111211222112222122221212121221122122111121112222112121111111111111111111111", "positions_angstrom": [[3.063, 9.909, 14.09], [4.267, 9.809, 8.783], [2.103, 2.669, 10.522], [9.933, 0.903, 13.029], [0.704, 2.628, 11.385], [1.011, 0.326, 6.736], [6.202, 9.382, 6.863], [6.766, 0.418, 14.383], [4.406, 6.244, 7.204], [1.91, 1.123, 5.634], [3.037, 5.492, 7.595], [6.726, 3.792, 5.175], [10.164, 8.204, 6.623], [1.172, 6.613, 9.923], [6.672, 1.825, 15.16], [5.115, 9.762, 11.552], [8.528, 2.807, 11.62], [7.624, 4.59, 7.593], [2.378, 8.974, 10.33], [9.049, 8.305, 16.32], [3.482, 6.561, 11.011], [2.547, 1.142, 10.088], [8.337, 10.475, 7.853], [10.288, 6.881, 9.164], [7.386, 8.302, 8.902], [1.845, 3.737, 9.311], [5.497, 9.933, 14.626], [5.408, 3.419, 7.457], [9.9, 5.67, 8.158], [6.543, 10.508, 11.458], [8.673, 8.558, 14.776], [10.489, 1.35, 7.441], [3.357, 1.663, 6.161], [2.137, 7.46, 10.9], [8.288, 2.269, 6.521], [10.259, 6.051, 13.664], [1.491, 7.687, 12.374], [5.655, 4.875, 12.835], [7.802, 8.002, 10.418], [9.252, 4.658, 5.671], [2.946, 2.609, 7.442], [0.332, 9.541, 6.01], [2.598, 5.093, 13.691], [2.288, 4.052, 7.77], [7.985, 3.82, 6.203], [8.599, 2.178, 9.157], [7.57, 2.524, 10.33], [4.647, 9.438, 7.242], [2.77, 10.209, 9.335], [0.233, 6.815, 5.988], [1.908, 10.267, 7.96], [6.268, 4.406, 8.446], [8.918, 1.454, 7.76], [4.84, 5.424, 5.839], [4.009, 9.953, 15.413], [10.433, 8.205, 8.237], [3.324, 3.276, 11.403], [6.623, 3.796, 9.902], [7.622, 9.087, 7.516], [9.232, 7.24, 10.344], [4.16, 0.255, 6.389], [5.475, 5.844, 8.413], [9.93, 2.383, 12.354], [4.175, 7.852, 6.995], [10.364, 5.351, 6.626], [8.543, 8.26, 6.464], [1.026, 4.237, 6.769], [0.627, 7.417, 13.719], [7.607, 7.448, 14.259], [4.233, 2.712, 5.245], [6.584, 1.239, 10.414], [5.255, 3.833, 5.86], [7.975, 8.431, 19.424], [6.583, 1.228, 23.673], [6.877, 3.034, 19.625], [6.586, 4.728, 23.683], [1.332, 1.226, 23.674], [5.495, 1.344, 19.979], [2.628, 9.968, 23.305], [2.738, 1.247, 19.812], [6.878, 6.518, 19.589], [9.353, 2.976, 21.914], [2.899, 9.938, 18.176], [1.253, 1.424, 15.678], [5.972, 3.258, 17.764], [9.025, 8.228, 23.726], [6.631, 6.474, 21.722], [4.328, 4.808, 18.13], [2.841, 4.727, 19.676], [6.628, 9.978, 21.716], [1.676, 6.452, 19.56], [7.992, 0.924, 19.284], [0.49, 2.947, 18.022], [5.482, 9.933, 18.11], [6.632, 2.984, 21.72], [6.837, 0.775, 12.837], [7.571, 3.027, 16.378], [1.38, 6.472, 21.722], [2.63, 2.972, 23.308], [6.584, 8.229, 23.675], [6.696, 9.957, 19.656], [8.042, 4.747, 19.922], [7.879, 9.974, 23.3], [4.1, 9.97, 21.914], [-0.034, 1.226, 22.2], [7.88, 2.974, 23.304], [2.757, 8.144, 19.797], [7.88, 6.475, 23.307], [2.629, 6.47, 23.309], [-0.035, 8.225, 22.201], [3.773, 8.222, 23.732], [4.113, 1.026, 18.232], [3.778, 4.72, 23.734], [0.274, 4.69, 20.042], [5.214, 8.222, 22.204], [0.241, 8.177, 20.036], [4.102, 6.472, 21.921], [9.544, 8.051, 18.168], [1.332, 8.222, 23.677], [-0.031, 4.725, 22.204], [4.569, 7.424, 13.465], [1.531, 9.914, 19.622], [9.024, 1.222, 23.725], [9.351, 9.976, 21.908], [5.502, 6.527, 18.161], [3.772, 1.217, 23.727], [1.382, 2.982, 21.72], [1.566, 7.428, 15.063], [5.516, 4.637, 19.986], [0.221, 1.297, 20.052], [4.157, 8.196, 18.227], [5.219, 4.724, 22.208], [0.015, 9.967, 18.168], [1.752, 2.994, 19.668], [0.297, 6.434, 18.073], [4.105, 2.975, 21.92], [1.378, 9.973, 21.718], [9.028, 4.723, 23.728], [5.214, 1.222, 22.202], [8.28, 6.378, 18.119], [9.488, 4.819, 18.407], [1.335, 4.725, 23.682], [2.958, 6.462, 17.818], [9.352, 6.475, 21.918], [6.332, 6.696, 13.01], [2.83, 6.001, 15.436], [3.119, 2.931, 17.846], [8.446, 3.023, 18.256], [10.286, 4.715, 14.828], [8.932, 4.486, 16.139], [4.309, 4.954, 16.137], [9.058, 1.561, 16.313], [10.008, 3.174, 13.847], [10.032, 8.608, 13.9], [7.751, 9.434, 11.201], [3.986, 8.551, 16.25], [10.212, 1.353, 14.769], [3.992, 0.826, 16.26], [6.794, 6.998, 11.16], [3.789, 5.0, 12.192], [8.08, 10.071, 14.772], [9.684, 1.295, 18.249], [1.311, 4.589, 15.944], [5.483, 8.207, 20.094], [1.764, 2.897, 16.51], [4.222, 9.133, 12.954]]}, "run_times": ["melt and quench of 2 cells with the learned potential PET-MAD, 64 runs (166 atoms): 2,485 to 5,979 s each on 4 vCPUs (AMD EPYC, Intel Xeon).", "r²SCAN relaxation, 128 runs (166 atoms): 150 to 1,558 s each on 16 vCPUs (AMD EPYC, Intel Xeon).", "HSE06 single point, 4 runs (166 atoms): 434 to 637 s each on 16 vCPUs (AMD EPYC)."]}